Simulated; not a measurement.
{"formula": "Sr2Ru3O10", "space_group": "P-1", "property": "infrared spectrum", "method": {"name": "r²SCAN, from the harmonic vibrations at Γ and the Born charges, with those charges from Berry phases, and with the electronic permittivity in PBEsol+U (U = 3.5 eV on Ru)", "program": "dft", "known_error": "In our tests of r²SCAN on 200 measured infrared and Raman lines of 41 crystals, half of the frequencies were within 1.6% and nine in ten within 7%, soft ones worst, but no intensity was compared with a measurement; none of those tests was on a magnet."}, "notes": ["By symmetry, the optical modes are 21Ag, seen in Raman spectra alone; and 21Au, seen in infrared spectra alone.", "The lines are at their harmonic, transverse frequencies, and a negative one is imaginary. Stability away from Γ wasn't calculated. Intensities are areas, averaged over directions and for a mole of the formula as it's written. A relative one has the largest as 100, and is null where symmetry forbids the line. Only the main shares of the kinetic energy are given. A line with no motion named may still stretch bonds.", "The remaining notes are on the crystal's structure and ground state.", "r²SCAN can choose the wrong magnetic order, or give one to a crystal that really has none."], "caution": "Some of these results are doubtful; see the notes after them.", "structure": {"cell": {"a": 5.873, "b": 6.193, "c": 6.404, "alpha": 75.56, "beta": 89.77, "gamma": 62.87}, "sites": [["Sr", "2i", 0.3208, 0.3408, 0.8522], ["Ru", "1a", 0, 0, 0], ["Ru", "2i", 0.2526, 0.9964, 0.5002], ["O", "2i", 0.1112, 0.7607, 0.5566], ["O", "2i", 0.1434, 0.6638, 0.0792], ["O", "2i", 0.259, 0.9994, 0.1972], ["O", "2i", 0.2714, 0.974, 0.8086], ["O", "2i", 0.3807, 0.2419, 0.4621]], "relaxed_in": "r²SCAN", "starting_structure": "a calculated one from the Materials Project"}, "values": {"infrared_active_lines": 21, "strongest_line_cm-1": null, "as_calculated_for_the_unstable_structure": {"strongest_line_cm-1": 340, "its_intensity_km_per_mol": 8196, "total_intensity_km_per_mol": 24464, "highest_polar_longitudinal_frequency_cm-1": 764, "lines": [{"frequency_cm-1": -121, "symmetry": "Au", "relative_intensity": 12, "raman_active": false, "kinetic_energy": "O 79%"}, {"frequency_cm-1": -46, "symmetry": "Au", "relative_intensity": 16, "raman_active": false, "kinetic_energy": "Ru 36%, O 35%, Sr 30%"}, {"frequency_cm-1": 55, "symmetry": "Ag", "relative_intensity": null, "raman_active": true, "kinetic_energy": "Sr 52%, O 35%"}, {"frequency_cm-1": 103, "symmetry": "Ag", "relative_intensity": null, "raman_active": true, "kinetic_energy": "Sr 97%"}, {"frequency_cm-1": 108, "symmetry": "Au", "relative_intensity": 1, "raman_active": false, "kinetic_energy": "Sr 48%, Ru 38%"}, {"frequency_cm-1": 123, "symmetry": "Ag", "relative_intensity": null, "raman_active": true, "kinetic_energy": "Ru 73%, Sr 24%"}, {"frequency_cm-1": 134, "symmetry": "Au", "relative_intensity": 18, "raman_active": false, "kinetic_energy": "Sr 51%, O 40%"}, {"frequency_cm-1": 135, "symmetry": "Ag", "relative_intensity": null, "raman_active": true, "kinetic_energy": "O 68%, Sr 32%"}, {"frequency_cm-1": 148, "symmetry": "Au", "relative_intensity": 5, "raman_active": false, "kinetic_energy": "Ru 62%, O 28%"}, {"frequency_cm-1": 149, "symmetry": "Ag", "relative_intensity": null, "raman_active": true, "kinetic_energy": "O 58%, Ru 26%, Sr 16%"}, {"frequency_cm-1": 169, "symmetry": "Au", "relative_intensity": 6, "raman_active": false, "kinetic_energy": "Ru 63%, O 21%, Sr 16%"}, {"frequency_cm-1": 171, "symmetry": "Ag", "relative_intensity": null, "raman_active": true, "kinetic_energy": "Sr 68%, O 31%"}, {"frequency_cm-1": 178, "symmetry": "Au", "relative_intensity": 7, "raman_active": false, "kinetic_energy": "Sr 50%, O 25%, Ru 25%"}, {"frequency_cm-1": 210, "symmetry": "Ag", "relative_intensity": null, "raman_active": true, "kinetic_energy": "Ru 61%, O 31%"}, {"frequency_cm-1": 237, "symmetry": "Au", "relative_intensity": 8, "raman_active": false, "kinetic_energy": "Ru 50%, O 48%"}, {"frequency_cm-1": 289, "symmetry": "Ag", "relative_intensity": null, "raman_active": true, "kinetic_energy": "O 74%, Ru 25%"}, {"frequency_cm-1": 294, "symmetry": "Au", "relative_intensity": 0, "raman_active": false, "kinetic_energy": "O 87%"}, {"frequency_cm-1": 300, "symmetry": "Ag", "relative_intensity": null, "raman_active": true, "kinetic_energy": "O 60%, Ru 39%"}, {"frequency_cm-1": 318, "symmetry": "Au", "relative_intensity": 5, "raman_active": false, "kinetic_energy": "O 94%"}, {"frequency_cm-1": 318, "symmetry": "Ag", "relative_intensity": null, "raman_active": true, "kinetic_energy": "O 99%"}, {"frequency_cm-1": 340, "symmetry": "Au", "relative_intensity": 100, "raman_active": false, "kinetic_energy": "O 81%, Ru 19%", "motion": "stretches Ru–O"}, {"frequency_cm-1": 373, "symmetry": "Ag", "relative_intensity": null, "raman_active": true, "kinetic_energy": "O 94%"}, {"frequency_cm-1": 384, "symmetry": "Au", "relative_intensity": 4, "raman_active": false, "kinetic_energy": "O 88%"}, {"frequency_cm-1": 386, "symmetry": "Ag", "relative_intensity": null, "raman_active": true, "kinetic_energy": "O 86%", "motion": "stretches Ru–O"}, {"frequency_cm-1": 395, "symmetry": "Au", "relative_intensity": 3, "raman_active": false, "kinetic_energy": "O 57%, Ru 42%"}, {"frequency_cm-1": 407, "symmetry": "Ag", "relative_intensity": null, "raman_active": true, "kinetic_energy": "O 95%"}, {"frequency_cm-1": 453, "symmetry": "Ag", "relative_intensity": null, "raman_active": true, "kinetic_energy": "O 99%"}, {"frequency_cm-1": 472, "symmetry": "Ag", "relative_intensity": null, "raman_active": true, "kinetic_energy": "O 93%"}, {"frequency_cm-1": 486, "symmetry": "Au", "relative_intensity": 9, "raman_active": false, "kinetic_energy": "O 90%"}, {"frequency_cm-1": 496, "symmetry": "Au", "relative_intensity": 6, "raman_active": false, "kinetic_energy": "O 88%"}, {"frequency_cm-1": 510, "symmetry": "Ag", "relative_intensity": null, "raman_active": true, "kinetic_energy": "O 100%", "motion": "stretches Ru–O"}, {"frequency_cm-1": 518, "symmetry": "Au", "relative_intensity": 3, "raman_active": false, "kinetic_energy": "O 99%", "motion": "stretches Ru–O"}, {"frequency_cm-1": 553, "symmetry": "Au", "relative_intensity": 62, "raman_active": false, "kinetic_energy": "O 94%", "motion": "stretches Ru–O"}, {"frequency_cm-1": 564, "symmetry": "Ag", "relative_intensity": null, "raman_active": true, "kinetic_energy": "O 83%, Ru 17%", "motion": "stretches Ru–O"}, {"frequency_cm-1": 567, "symmetry": "Au", "relative_intensity": 12, "raman_active": false, "kinetic_energy": "O 83%, Ru 17%", "motion": "stretches Ru–O"}, {"frequency_cm-1": 572, "symmetry": "Au", "relative_intensity": 7, "raman_active": false, "kinetic_energy": "O 94%", "motion": "stretches Ru–O"}, {"frequency_cm-1": 606, "symmetry": "Ag", "relative_intensity": null, "raman_active": true, "kinetic_energy": "O 95%", "motion": "stretches Ru–O"}, {"frequency_cm-1": 612, "symmetry": "Ag", "relative_intensity": null, "raman_active": true, "kinetic_energy": "O 92%", "motion": "stretches Ru–O"}, {"frequency_cm-1": 667, "symmetry": "Au", "relative_intensity": 0, "raman_active": false, "kinetic_energy": "O 99%", "motion": "stretches Ru–O"}, {"frequency_cm-1": 689, "symmetry": "Ag", "relative_intensity": null, "raman_active": true, "kinetic_energy": "O 100%", "motion": "stretches Ru–O"}, {"frequency_cm-1": 719, "symmetry": "Au", "relative_intensity": 15, "raman_active": false, "kinetic_energy": "O 80%, Ru 20%", "motion": "stretches Ru–O"}, {"frequency_cm-1": 740, "symmetry": "Ag", "relative_intensity": null, "raman_active": true, "kinetic_energy": "O 100%", "motion": "stretches Ru–O"}]}}, "ground_state": {"method": "r²SCAN", "program": "dft", "energy_above_hull_meV_per_atom": 80, "magnetic_order": "antiferromagnetic"}, "notes_on_the_results": {"notes": ["HSE06 gave no electronic permittivity. The response to a field didn't converge with the k-points of our usual mesh, and no finer one was run. So PBEsol stood in for HSE06, with a U of 3.5 eV on Ru. In our tests PBEsol+U's value was 8 to 34% above HSE06's in seven magnets, and 81% in one with a narrow gap, so it doesn't compare well with another crystal's in HSE06.", "No line or strength counts as a value, since the structure is unstable.", "The Born charges, as means over directions and each element's atoms, are 2.75 for Sr, 6.92 for Ru and −2.63 for O.", "An imaginary frequency means that in r²SCAN the crystal would distort along that vibration. Moving the atoms along the vibration at 121i cm⁻¹ would lower the space group to P1.", "The remaining notes are on the crystal's structure and ground state.", "The crystal's relaxation began in space group C2/m with 15 atoms in the primitive cell, and didn't keep that symmetry.", "Without a U, the gap in r²SCAN of a compound with moments on an open d shell can be several times too narrow.", "The ground state leaves out spin–orbit coupling, which is strong on Ru, and can change or remove the moments, and with them the order and any gap."]}, "run_times": {"this_property": ["r²SCAN finite-difference Γ-point phonons with their ground state (30 atoms, 100 k-points, spin-polarised): 2.8 h on 16 vCPUs (AMD EPYC).", "r²SCAN single point with Berry-phase polarisation, 46 runs (30 atoms, 150 k-points, spin-polarised): 5.1 to 11 min each on 16 vCPUs, summing to 6.1 h.", "HSE06 single point (30 atoms, 24 k-points, spin-polarised): 13 min on 16 vCPUs (AMD EPYC).", "HSE06 DFPT permittivity and Born charges with their ground state (30 atoms, 24 k-points, spin-polarised): 99 min on 32 vCPUs (AMD EPYC).", "PBEsol+U single point, 3 runs (30 atoms, spin-polarised): from 8 s (24 k-points) to 29 s (100 k-points) on 16 vCPUs (AMD EPYC), summing to 46 s.", "PBEsol+U search for the lowest filling of the orbitals (30 atoms, 8 k-points, spin-polarised, light settings): 4.8 min on 4 vCPUs (AMD EPYC).", "PBEsol+U single point with band energies, 2 runs (30 atoms, 100 k-points, spin-polarised): 52 s (bands at 91 k-points) and 90 s (bands at 198 k-points) on 16 vCPUs (AMD EPYC).", "PBEsol+U DFPT permittivity and Born charges with their ground state (30 atoms, 100 k-points, 240-point k-mesh for the field's response in a reduced basis, spin-polarised): 14 min on 32 vCPUs (AMD EPYC).", "Together these used 207 vCPU-hours."]}}